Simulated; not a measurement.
{"formula": "Mg2ZnP2", "space_group": "P3m1", "property": "point defect", "of": {"defect": "Mg on Zn's site"}, "method": {"name": "DD-RSH-CAM supercell at one k-point, with the atoms held where r²SCAN left them after a search in PBEsol, and corrected for its size", "program": "VASP 6.6.1, with our DFT code for the band gap and the permittivities, and pydefect 0.10.1 for the correction"}, "notes": ["Charges from +2 to −2 were calculated, in a supercell of 50 atoms whose images lie 9.6 Å apart. There, at one mean-value k-point, away from Γ, VASP relaxed 15 defect structures with PBEsol, and then, with r²SCAN, the best at each charge that the defect held. A relaxation stops, often at its first step in the second functional, once it is predicted to gain under 4 meV more in the first or 8 meV in the second, and that gain is counted. One that runs out of steps may have up to 50 meV left. The size correction (after Kumagai and Oba) uses a static permittivity of 22 to 26 by axis.", "An electron that might trap itself beside it wasn't sought. Only the nearest neighbours are listed, so longer bonds may be left out.", "The remaining notes are on the crystal's structure and ground state.", "The gap in r²SCAN is typically 20 to 30% too narrow, by our tests."], "values": {"host_band_gap_eV": 1.76, "stable_charges": [0], "transition_levels": []}, "structure": {"cell": {"a": 4.015, "c": 6.551}, "sites": [["Mg", "1a", 0, 0, 0], ["Mg", "1b", "1/3", "2/3", 0.3596], ["Zn", "1c", "2/3", "1/3", 0.7272], ["P", "1a", 0, 0, 0.6099], ["P", "1c", "2/3", "1/3", 0.1335]], "relaxed_in": "r²SCAN", "starting_structure": "a calculated one from the Materials Project"}, "ground_state": {"method": "r²SCAN", "program": "our DFT code", "energy_above_hull_meV_per_atom": 15, "magnetic_order": "none"}, "notes_on_the_results": {"notes": ["VASP then ran DD-RSH-CAM on one of the defect's structures and on the perfect cell, with the atoms held. Those are the states that were stable in r²SCAN or might become so, and the hybrid hasn't tested any other charge. The valence-band top is the perfect cell's highest level, moved by r²SCAN's step from its k-point to the true top, and the gap of 1.8 eV is DD-RSH-CAM's by our DFT code. DD-RSH-CAM's share of exact exchange falls from 100% at short range to 11% at long range, which is the inverse of the crystal's electronic permittivity, and is half way between at 0.4 Å.", "The defect is neutral at every Fermi level, with no level found in the gap. No positive state was found to be stable in the gap. No negative state was found to be stable in the gap.", "Counting from the valence-band top, the study from r²SCAN's energies, in HSE06's gap of 1.7 eV, has no level in the gap.", "At a charge of 0, it has 4 P at 2.53 to 2.70 Å and 3 Mg at 3.01 to 3.04 Å, where Zn had 4 P at 2.44 to 2.66 Å and 3 Mg at 2.93 Å."], "on_the_method": {"known_error": "This sort of defect wasn't checked systematically, but donors' levels deeper than 0.1 eV were 0.4 eV from measured ones on average, and anion vacancies' 0.2 eV."}}, "run_times": {"this_property": ["Our DFT code, r²SCAN DFPT permittivity and Born charges with their ground state (5 atoms, 196 k-points, 600-point k-mesh for the density and further k-points of its own for the field's response): 67 s on 4 vCPUs (AMD EPYC).", "Our DFT code, RPA@r²SCAN dielectric matrix at one q-point with its ground state (5 atoms, 9 k-points, 821 empty bands, 150 eV screening cutoff): 16 s on 4 vCPUs (AMD EPYC).", "Our DFT code, DD-RSH-CAM single point (5 atoms, 196 k-points): 22 s on 16 vCPUs (AMD EPYC).", "Our DFT code, DD-RSH-CAM's screened stand-in single point with band energies (5 atoms, 196 k-points, bands at 3 k-points): 36 s on 16 vCPUs (AMD EPYC).", "Our DFT code, r²SCAN single point (5 atoms, 144 k-points): 5 s on 4 vCPUs (AMD EPYC).", "Our DFT code, HSE06 single point with band energies (5 atoms, 196 k-points, bands at 3 k-points): 33 s on 16 vCPUs (AMD EPYC).", "Our DFT code, r²SCAN single point with band energies (5 atoms, 243 k-points, bands at 4 k-points): 6 s on 4 vCPUs (AMD EPYC).", "Our DFT code, r²SCAN DFPT Γ-point phonons, permittivity and Born charges with their ground state (5 atoms, 196 k-points, 600-point k-mesh for the density and further k-points of its own for the field's response): 52 s on 4 vCPUs (AMD EPYC 9R45).", "pydefect, finite-size charge corrections, 12 runs: 3 s each on 4 vCPUs (AMD EPYC), summing to 36 s.", "Its runs, timed or not, include those on the perfect crystal, and the semilocal search for the defect's structures."]}}